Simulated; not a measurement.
{"formula": "Y3Ag2Zn", "space_group": "P4/mmm", "property": "optical response and colour of a metal", "method": {"name": "r²SCAN", "program": "dft", "known_error": "In our tests on 21 metals, its reflectance near 633 nm missed the measured one by 4 percentage points in the median, but by 19 to 28 in copper, TiN and AuAl₂, and in an earlier test by 38 in VN."}, "notes": ["The spectrum is that of independent particles, without local fields or spin–orbit coupling. The free electrons' damping isn't calculated, but taken as 0.1 eV. The transitions between bands are smeared by 0.1 eV, and their lifetimes, which would smooth peaks and dips, are left out.", "A reflectance is a flat surface's at normal incidence, and the colour is that of its mirror reflection in daylight. They and ε are means over polarisations. The film is free-standing and has that mean ε, and the sunlight is AM1.5G. The sphere is far smaller than the wavelength, and a value for a range is a mean over photon energy. The dip is the lowest clear local minimum from 390 to 750 nm, and its place is only rough.", "r²SCAN puts the filled d bands of Ag too high, so any transitions from them begin too low, in a true metal by some tenths of an eV.", "The lowest plasmon is taken as the first energy at which ε₁ rises through zero with an ε₂ under 2, or under 5 if that zero is sharp. The strongest peak of energy loss can lie far higher. Over 8 eV ε₁ often grazes zero, so the plasmon can be many eV wide, and another zero could have counted. Its energy hasn't been tested against measurement."], "values": {"unscreened_plasma_energy_of_free_electrons_eV": 4.04, "least_unscreened_plasma_energy_over_polarisations_eV": 3.89, "polarisation_of_plasmon_and_onset": "none, as they are those of the mean ε", "lowest_plasmon_eV": 11.72, "interband_onset_eV": null, "reflectance_percent": {"450 nm": 37, "550 nm": 48, "633 nm": 54, "650 nm": 54}, "permittivity_at_633_nm": {"ε1": -4.3, "ε2": 11}, "dip_in_reflectance": {"wavelength_nm": 400, "reflectance_percent": 32}, "interband_ε2": {"0.5 eV": 78, "0.75 eV": 53, "1 eV": 29, "1.25 eV": 16, "1.5 eV": 12, "2 eV": 11, "3 eV": 6.9, "5 eV": 4.7}, "plasmonic_quality_−ε1/ε2_at_633_nm": 0.38, "colour_CIELAB": {"L*": 75, "a*": 0, "b*": 13, "C*": 13}, "sunlight_absorbed_by_an_opaque_piece_percent": 42, "daylight_through_a_10_nm_film_percent": 42, "width_of_hyperbolic_range_eV": 0.0, "absorption_of_a_small_sphere_in_water_um2_per_um3": {"400 to 700 nm": 27, "700 to 1350 nm": 7.8}, "mean_interband_ε2_from_800_to_2500_nm": 35}, "structure": {"cell": {"a": 3.602, "c": 10.82}, "sites": [["Y", "1a", 0, 0, 0], ["Y", "2g", 0, 0, 0.3388], ["Ag", "2h", 0.5, 0.5, 0.1712], ["Zn", "1d", 0.5, 0.5, 0.5]], "relaxed_in": "r²SCAN", "starting_structure": "a calculated one from the Alexandria database"}, "ground_state": {"method": "r²SCAN", "program": "dft", "energy_above_hull_meV_per_atom": 0, "magnetic_order": "none"}, "notes_on_the_results": {"notes": ["The free electrons' plasma energy is 4.04 eV (4.1 across c and 3.9 along c). The mean ε₁ first rises through zero at 2.77 eV, but with an ε₂ of 7.0 that is too damped to count as a plasmon. The lowest zero that is sharp, or has little loss, is the plasmon at 11.72 eV.", "Up to 8 eV, the mean ε₂ of the transitions between bands has local peaks of 79 at 0.5 eV, 9.3 at 3.7 eV and 6.1 at 5.8 eV. It is already over 1 at 0.3 eV, the lowest energy that is looked at, so no onset is given. A clear window, in which it stays under 1 just above the plasmon, is looked for only where the plasmon lies under 5 eV.", "Between 0.5 and 5 eV, a small sphere of it in water absorbs with its most prominent peak at 2.72 eV, where its cross-section for each volume is 34 μm² per μm³ and ε is −0.70 + 7.0i for the polarisation that absorbs most. By 5 eV that cross-section has risen further, to 93. The sphere's plasmon needs ε₁ near −3.5 and a small ε₂.", "From 5.77 eV to 5.99 eV, ε₁ is negative for one polarisation and positive for another, and that is the widest of several such stretches. But to count as hyperbolic it has to be larger in size than ε₂ in both, and no such range is 0.05 eV wide. Within that stretch it comes nearest at 5.79 eV, where ε is 0.22 + 5.8i across c and −0.37 + 7.0i along c."]}, "run_times": {"this_property": ["r²SCAN single point with independent-particle optics (6 atoms, 432 k-points, 55 empty bands, k·p interpolation between the k-points): 5.5 min on 4 vCPUs (AMD EPYC)."]}}